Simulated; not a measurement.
{"formula": "Ta4Nb4Mo", "space_group": "I4/mmm", "property": "relaxed structure and formation energy", "method": {"name": "r²SCAN", "program": "dft", "known_error": "On alloys and other crystals with few anions or none in our tests, it missed measured formation enthalpies by 0.05 eV per atom and volumes by 1.5% on average. Its competing phases and elements may have used any of our builds. Put on one zero, their energies agreed within 0.13 meV per atom in nine of ten, but about one magnetic run in fifty ended in another state."}, "notes": ["A learned potential took the relaxation's first steps, and DFT finished it. No distortion of lower symmetry was looked for, except any that an order of spins or orbitals brings, so the crystal may be unstable against one.", "The values with spin–orbit coupling rest on a further run, with no atom moved. All the others leave it out.", "The hull is built from a list of measured and predicted phases of these elements, in the same method. Most of those were relaxed by a learned potential and then loosely by DFT, which in a few left the potential's cell as it was.", "In our tests the cohesive energies of 22 transition metals missed by 0.4 eV per atom on average, and a compound carries its elements' errors in proportion.", "The states at the Fermi level are averaged over about 0.1 eV.", "The formation energy is relative to bcc Ta, bcc Nb and bcc Mo.", "Our list of phases has no other structure of this formula, so none was compared."], "structure": {"cell": {"a": 9.869, "c": 3.27}, "sites": [["Ta", "8h", 0.338, 0.338, 0], ["Nb", "8i", 0.3349, 0, 0], ["Mo", "2a", 0, 0, 0]], "relaxed_in": "r²SCAN", "before_relaxation": {"source": "a calculated one from the Alexandria database", "space_group": "I4/mmm", "cell": {"a": 9.895, "c": 3.286}, "sites": [["Ta", "8h", 0.3375, 0.3375, 0], ["Nb", "8i", 0.3342, 0, 0], ["Mo", "2a", 0, 0, 0]]}}, "values": {"formation_energy_eV_per_atom": -0.051, "energy_above_hull_meV_per_atom": 6, "cohesive_energy_eV_per_atom": 7.07, "band_gap_eV": 0.0, "states_at_fermi_level_per_eV_per_atom": 1.13, "unenhanced_sommerfeld_coefficient_mJ_per_K2_per_mol_of_atoms": 2.67, "density_g_per_cm3": 12.42, "volume_Å3_per_atom": 17.69, "magnetic_order": "none", "formation_energy_with_spin_orbit_eV_per_atom": -0.054, "band_gap_with_spin_orbit_eV": 0.0, "states_at_fermi_level_with_spin_orbit_per_eV_per_atom": 1.16, "dimensions_of_bonding": 3, "is_polar": false, "nearest_neighbours_Å": {"Ta–Mo": 2.79, "Nb–Nb": 2.82}, "neighbours": {"Ta": "2 Mo at 2.79 Å, 6 Nb (4 at 2.85 and 2 at 3.34 Å) and 6 Ta (2 at 2.95, 2 at 3.20 and 2 at 3.27 Å)", "Nb": "7 Nb (4 at 2.82, 1 at 3.26 and 2 at 3.27 Å), 6 Ta (4 at 2.85 and 2 at 3.34 Å) and 1 Mo at 3.31 Å", "Mo": "8 Ta at 2.79 Å, 2 Mo at 3.27 Å and 4 Nb at 3.31 Å"}, "lowest_mixture_of_other_formulas": [{"formula": "Ta5Mo2", "space_group": "C2/m", "share_of_atoms": 0.389, "formation_energy_eV_per_atom": -0.141, "structure_is_from": "Alexandria"}, {"formula": "Ta3Nb13", "space_group": "Amm2", "share_of_atoms": 0.366, "formation_energy_eV_per_atom": -0.003, "structure_is_from": "Alexandria"}, {"formula": "Ta2Nb3", "space_group": "C2/m", "share_of_atoms": 0.245, "formation_energy_eV_per_atom": -0.005, "structure_is_by_analogy": true}], "energy_above_that_mixture_meV_per_atom": 6}, "notes_on_the_results": {"notes": ["The relaxed crystal is itself among the listed phases, one from Alexandria.", "No lower state came from starting with parallel or opposed spins."]}, "run_times": {"relaxation_and_ground_state": ["The learned potential PET-MAD, first guess at the structure, which DFT may not use (9 atoms): 15 s on 4 vCPUs (AMD EPYC).", "r²SCAN single point, 16 runs: from 8 s (9 atoms, 192 k-points, light settings) to 29 s (9 atoms, 192 k-points, spin-polarised, light settings) on 4 vCPUs (AMD EPYC), summing to 4.6 min.", "r²SCAN single point (18 atoms, 96 k-points, spin-polarised, light settings): 22 s on 16 vCPUs (AMD EPYC).", "r²SCAN relaxation, 2 runs (9 atoms): 10 s (375 k-points, 6 steps) and 10 s (648 k-points, 4 steps) on 16 vCPUs (AMD EPYC).", "r²SCAN single point with band energies (9 atoms, 375 k-points, bands at 134 k-points): 10 s on 16 vCPUs (AMD EPYC).", "r²SCAN single point with density of states (9 atoms, 135 k-points, 1,080-point k-mesh for the density of states): 15 s on 4 vCPUs (AMD EPYC).", "r²SCAN+SOC single point with density of states (9 atoms, 135 k-points, 1,080-point k-mesh for the density of states): 20 s on 16 vCPUs (AMD EPYC).", "Together these used 39 vCPU-minutes."]}}